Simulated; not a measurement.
{"formula": "Rh3Zn5", "space_group": "I4/mmm", "property": "optical response and colour of a metal", "method": {"name": "r²SCAN", "program": "dft", "known_error": "In our tests on 21 metals, its reflectance near 633 nm missed the measured one by 4 percentage points in the median, but by 19 to 28 in copper, TiN and AuAl₂, and in an earlier test by 38 in VN."}, "notes": ["The spectrum is that of independent particles, without local fields or spin–orbit coupling. The free electrons' damping isn't calculated, but taken as 0.1 eV. The transitions between bands are smeared by 0.1 eV, and their lifetimes, which would smooth peaks and dips, are left out.", "A reflectance is a flat surface's at normal incidence, and the colour is that of its mirror reflection in daylight. They and ε are means over polarisations. The film is free-standing and has that mean ε, and the sunlight is AM1.5G. The sphere is far smaller than the wavelength, and a value for a range is a mean over photon energy.", "The lowest plasmon is taken as the first energy at which ε₁ rises through zero with an ε₂ under 2, or under 5 if that zero is sharp. The strongest peak of energy loss can lie far higher. Over 8 eV ε₁ often grazes zero, so the plasmon can be many eV wide, and another zero could have counted. Its energy hasn't been tested against measurement."], "caution": "The crystal's structure or ground state is in some doubt; see the notes after the results.", "structure": {"cell": {"a": 4.259, "c": 11.795}, "sites": [["Rh", "2a", 0, 0, 0], ["Rh", "4e", 0, 0, 0.2529], ["Zn", "2b", 0, 0, 0.5], ["Zn", "8g", 0, 0.5, 0.1283]], "relaxed_in": "r²SCAN", "starting_structure": "a calculated one from the Alexandria database"}, "values": {"unscreened_plasma_energy_of_free_electrons_eV": 5.45, "least_unscreened_plasma_energy_over_polarisations_eV": 4.6, "polarisation_of_plasmon_and_onset": "across c", "lowest_plasmon_eV": 13.34, "interband_onset_eV": null, "reflectance_percent": {"450 nm": 50, "550 nm": 56, "633 nm": 59, "650 nm": 60}, "permittivity_at_633_nm": {"ε1": -6.0, "ε2": 18}, "interband_ε2": {"0.5 eV": 38, "0.75 eV": 28, "1 eV": 26, "1.25 eV": 26, "1.5 eV": 27, "2 eV": 17, "3 eV": 9.1, "5 eV": 10}, "plasmonic_quality_−ε1/ε2_at_633_nm": 0.33, "colour_CIELAB": {"L*": 80, "a*": 1, "b*": 6, "C*": 6}, "sunlight_absorbed_by_an_opaque_piece_percent": 39, "daylight_through_a_10_nm_film_percent": 28, "width_of_hyperbolic_range_eV": 0.0, "absorption_of_a_small_sphere_in_water_um2_per_um3": {"400 to 700 nm": 21, "700 to 1350 nm": 5.4}, "mean_interband_ε2_from_800_to_2500_nm": 28}, "ground_state": {"method": "r²SCAN", "program": "dft", "energy_above_hull_meV_per_atom": 25, "magnetic_order": "none"}, "notes_on_the_results": {"notes": ["The free electrons' plasma energy is 5.45 eV (5.8 across c and 4.6 along c). The plasmon is given for light polarised across c, where the crystal conducts best. That polarisation's ε₁ first rises through zero at 3.58 eV, but with an ε₂ of 6.6 that is too damped to count as a plasmon. The lowest zero that is sharp, or has little loss, is the plasmon at 13.34 eV.", "Up to 8 eV, the mean ε₂ of the transitions between bands has a local peak of 10 at 5.0 eV. For light polarised across c, the ε₂ of the transitions between bands is already over 1 at 0.3 eV, the lowest energy that is looked at, so no onset is given. A clear window, in which it stays under 1 just above the plasmon, is looked for only where the plasmon lies under 5 eV.", "At 633 nm, depending on the polarisation, it reflects 61% across c and 56% along c, a contrast of 5 points.", "Between 0.5 and 5 eV, a small sphere of it in water absorbs with its most prominent peak at 4.08 eV, where its cross-section for each volume is 45 μm² per μm³ and ε is 1.0 + 6.5i for the polarisation that absorbs most. The sphere's plasmon needs ε₁ near −3.5 and a small ε₂.", "From 3.02 eV to 3.58 eV, ε₁ is negative for one polarisation and positive for another, and that is the widest of several such stretches. But to count as hyperbolic it has to be larger in size than ε₂ in both, and no such range is 0.05 eV wide. Within that stretch it comes nearest at 3.35 eV, where ε is −1.3 + 7.2i across c and 1.7 + 9.2i along c.", "The remaining notes are on the crystal's structure and ground state.", "The crystal's relaxation began in space group Fmmm with 8 atoms in the primitive cell, and ended within 0.03 Å of the higher symmetry of space group I4/mmm.", "Another structure of this formula, one from Alexandria in space group Cmmm, lies 22 meV per atom below the crystal."]}, "run_times": {"this_property": ["r²SCAN single point with independent-particle optics (8 atoms, 576 k-points, 107 bands, k·p interpolation between the k-points): 87 s on 4 vCPUs (Intel Xeon)."]}}